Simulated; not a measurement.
{"formula": "Y4Ga2O9", "space_group": "P2_1/c", "property": "point defect", "of": {"defect": "interstitial Y"}, "method": {"name": "r²SCAN supercell at one k-point, searched from several starting structures in PBEsol, corrected for its size, and set against HSE06's band edges", "program": "VASP 6.6.1, with our DFT code for the band edges and the permittivity, and pydefect 0.10.1 for the correction"}, "notes": ["Charges from +3 to +1 were calculated, in a supercell of 120 atoms whose images lie 11.4 Å apart. There, at one mean-value k-point, away from Γ, VASP relaxed nine defect structures with PBEsol, and then, with r²SCAN, the best at each charge that the defect held. A relaxation stops, often at its first step in the second functional, once it is predicted to gain under 4 meV more in the first or 8 meV in the second, and that gain is counted. One that runs out of steps may have up to 50 meV left. The size correction (after Kumagai and Oba) uses a static permittivity of 12.8 to 14.7 by axis.", "The remaining notes are on the crystal's structure and ground state.", "The gap in r²SCAN is typically 20 to 30% too narrow, by our tests."], "caution": "Some of these results are doubtful; see the notes after them.", "values": {"host_band_gap_eV": 5.34, "stable_charges": [3, 1], "further_charges_may_be_stable": true, "transition_levels": [{"charges": "+3/+1", "above_valence_band_eV": 4.07, "below_conduction_band_eV": 1.27}], "formation_energy_with_fermi_level_at_valence_band_top_eV": {"+3": -6.57, "+2": -2.21, "+1": 1.57}, "formation_energy_with_fermi_level_in_mid_gap_eV": 1.44, "growth_for_these_energies": {"favours_the_defect": "most", "chemical_potentials_from_elements_at_0_K_eV": {"Y": -4.21}, "in_equilibrium_with": ["the phases into which the crystal would decompose, in its place", "elemental Ga", "solid Y₂O₃ from the Materials Project", "solid Y₃Ga₅O₁₂ from the Materials Project"]}, "opposite_growth": {"chemical_potentials_from_elements_at_0_K_eV": {"Y": -8.03}, "in_equilibrium_with": ["the phases into which the crystal would decompose, in its place", "O₂ gas at 1000 K and 1 bar", "solid Y₂O₃ from the Materials Project"], "adds_to_formation_energy_eV": 3.82}, "capture_of_a_carrier": {"charge_before": 1, "captures": "hole", "zero_phonon_line_eV": 3.79, "relaxation_energy_eV": 1.87, "mean_phonon_energy_meV": 41, "huang_rhys_factor": null, "classical_barrier_to_nonradiative_capture_eV": 0.49, "emission_peak_if_radiative_eV": 1.92, "emission_width_at_300_K_eV": 0.8}}, "structure": {"cell": {"a": 7.359, "b": 10.535, "c": 11.307, "beta": 107.87}, "sites": [["Y", "4e", 0.0841, 0.115, 0.4095], ["Y", "4e", 0.236, 0.6183, 0.7201], ["Y", "4e", 0.2741, 0.1001, 0.7995], ["Y", "4e", 0.4079, 0.6309, 0.058], ["Ga", "4e", 0.0851, 0.6729, 0.3914], ["Ga", "4e", 0.4463, 0.1678, 0.1209], ["O", "4e", 0.0251, 0.5149, 0.3266], ["O", "4e", 0.0351, 0.2345, 0.7478], ["O", "4e", 0.1179, 0.7393, 0.5455], ["O", "4e", 0.1882, 0.0058, 0.6052], ["O", "4e", 0.3136, 0.2356, 0.9719], ["O", "4e", 0.3213, 0.7315, 0.387], ["O", "4e", 0.3342, 0.0009, 0.3915], ["O", "4e", 0.4333, -0.0018, 0.141], ["O", "4e", 0.4783, 0.2467, 0.7688]], "relaxed_in": "r²SCAN", "starting_structure": "a calculated one from the Materials Project"}, "ground_state": {"method": "r²SCAN", "program": "our DFT code", "energy_above_hull_meV_per_atom": 29, "magnetic_order": "none"}, "notes_on_the_results": {"notes": ["Aligned by the mean electrostatic potential, HSE06's valence-band top lies 0.76 eV below r²SCAN's, and its conduction-band bottom 0.31 eV above r²SCAN's, whose gap is 4.26 eV with the supercell's settings. Unless it is said below, a deep level stays put while those edges move, so its depth changes by that edge's shift.", "The level (+3/+1) takes more than one electron at once (negative U), and there the charge +2 lies 0.28 eV higher. It isn't known whether the defect can turn negative.", "At a charge of +3, it has 6 O at 2.14 to 2.53 Å. At a charge of +1, it has 6 O at 2.08 to 2.47 Å, and one O atom has moved 1.6 Å off its site.", "These energies put the crystal 29 meV per atom above its competing phases of other formulas, which is within the functional's error, so it is taken as level with them, which narrows the chemical potentials' range or fixes them. From its element at 0 K, whatever else that would form, it costs 4.21 eV less.", "At a charge of +1 the defect can capture a hole from the valence-band top, which frees 3.79 eV. The atoms then move, by 12.8 amu^½ Å in mass-weighted distance, and give 1.87 eV to phonons, so the emission peaks at 1.92 eV. Of that relaxation, 0.27 eV is the correction for the cell's size, mostly for the ions' polarisation beyond it. The motion and its forces are only those within the cell. By the forces that set off that motion, the phonons' mean energy is 41 meV, and so the Huang–Rhys factor is 46. That makes the band 0.65 eV wide at half its height in the cold, and 0.80 eV at 300 K. The two states' parabolas cross 0.49 eV up, which is the classical barrier to capture without light. Any error in HSE06's gap passes into these energies. This capture is at the level (+2/+1), 3.79 eV above the valence-band top and 1.55 eV below the conduction-band bottom. That isn't among the levels above, since the state at a charge of +2 misses being stable by 0.28 eV where it comes nearest. In that state, with one unpaired electron and 69% of the atoms' spin on one Y, one Ga and two O, it has 6 O at 2.19 to 2.52 Å and 1 Ga at 2.65 Å. Stiff modes rule the phonons' mean energy, and far softer ones the atoms' motion, so that Huang–Rhys factor can't be trusted. The hole is taken from its band's edge, though by this method it first traps itself in this crystal, by 0.83 eV, which would lower the zero-phonon line by as much. In our tests in GaN, this method's emission peaks were 0.15 to 0.9 eV too low.", "These further numbers aren't settled. With a calculated band mass of 0.49 free-electron masses, a hydrogen-like model would bind the electron at a charge of 0 by roughly 0.034 eV.", "No charge more negative than +1 was calculated. The defect may rearrange again to take more carriers, so which of those are stable isn't known.", "These numbers aren't settled, and are only for information. With the Fermi level at the valence-band top, the formation energy came out at 6.88 eV or less at a charge of 0. A bound isn't a run's energy, but that of the next charge with a weakly bound carrier added.", "O₂ is taken as no richer than at 1000 K and 1 bar, and all else is at 0 K. With the Fermi level less than 2.19 eV above the valence-band top its energy is below zero, so it would form until it had pushed the Fermi level back.", "Each charge's spin was chosen at a k-point that splits degenerate levels, and in PBEsol unless another came close there, so a higher one may be the true one. Only its likeliest places were calculated, so a lower one may have been missed. Only the nearest neighbours are listed, so longer bonds may be left out. Where Y has a partly filled d shell, its levels are less sure, since r²SCAN misplaces such a shell. HSE06 often makes so wide a gap too narrow, by a few tenths of an eV or, in the widest, by over 2 eV, so levels may lie further from one edge or both than is given, and one just inside the true gap may be missed. The edges' error also passes into the formation energies of charged states, and of those with a shallow or localised carrier."], "on_the_method": {"known_error": "This sort of defect wasn't checked systematically, but donors' levels deeper than 0.1 eV were 0.4 eV from measured ones on average, and anion vacancies' 0.6 eV; formation energies were 0.5 eV off for Schottky and Frenkel pairs, nearly all in halides, and a like calculation of neutral oxygen vacancies was 0.8 eV off."}}, "run_times": {"this_property": ["Our DFT code, r²SCAN single point (60 atoms, 12 k-points): 13 s on 16 vCPUs (Intel Xeon).", "Our DFT code, HSE06 single point with band energies (60 atoms, 6 k-points, bands at 1 k-point): 2.7 min on 32 vCPUs (Intel Xeon).", "Our DFT code, r²SCAN single point with band energies (60 atoms, 24 k-points, bands at 4 k-points): 22 s on 16 vCPUs (Intel Xeon).", "Our DFT code, r²SCAN DFPT Γ-point phonons, permittivity and Born charges with their ground state (60 atoms, 12 k-points, further k-points of its own for the field's response): 8.4 min on 16 vCPUs (Intel Xeon).", "pydefect, finite-size charge corrections, 14 runs: 2 to 4 s each on 4 vCPUs, summing to 43 s.", "Its runs, timed or not, include those on the perfect crystal, and any on an element, but not those behind its hull of competing phases."]}}